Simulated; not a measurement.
{"formula": "Mg3HfFe8", "space_group": "R3m", "property": "plasma frequency and Fermi velocity", "method": {"name": "r²SCAN", "program": "The DFT code and BoltzTraP2 26.3.1", "known_error": "In our tests on 28 metals, its plasma frequencies missed the measured ones by 13% in the median and were mostly too high, most of all in the magnets Fe and FeSn, at 1.7 and 2.6 times the measured."}, "notes": ["BoltzTraP2 interpolated the bands from 826 irreducible k-points. The sums over the Fermi surface are at 300 K, without spin–orbit coupling. The plasma frequency is Drude's, unscreened. All electrons are taken to have one mean free path λ, which isn't calculated. Correlations that make electrons heavier are left out.", "These are the figures of the magnetic order that is given, and can change much with that order.", "The remaining notes are on the crystal's structure and ground state.", "r²SCAN puts the magnetic metals Cr, Fe and Co too low in energy beside many of their compounds, so one that has been made can seem unstable, most of all where that element is among its competing phases.", "r²SCAN can give a metal moments that are too large, or that the real one lacks, and can choose the wrong order."], "values": {"plasma_frequency_eV": 3.74, "rms_fermi_velocity_1e5_m_per_s": 3.31, "resistivity_times_mean_free_path_1e-16_ohm_m2": 16.2, "lowest_plasma_frequency_eV": 3.59, "highest_plasma_frequency_eV": 3.82, "resistivity_times_mean_free_path_along_best_axis_1e-16_ohm_m2": 16.1, "resistivity_times_mean_free_path_along_worst_axis_1e-16_ohm_m2": 16.3, "spin_polarisation_of_current_percent": 72}, "structure": {"cell": {"a": 4.956, "c": 24.304}, "sites": [["Mg", "3a", 0, 0, 0], ["Mg", "3a", 0, 0, 0.1246], ["Mg", "3a", 0, 0, 0.4978], ["Hf", "3a", 0, 0, 0.6232], ["Fe", "3a", 0, 0, 0.3107], ["Fe", "3a", 0, 0, 0.8118], ["Fe", "9b", 0.1661, 0.8339, 0.8952], ["Fe", "9b", 0.1676, 0.8324, 0.3944]], "relaxed_in": "r²SCAN", "starting_structure": "a calculated one from the Alexandria database"}, "ground_state": {"method": "r²SCAN", "program": "dft", "energy_above_hull_meV_per_atom": 123, "magnetic_order": "ferrimagnetic"}, "notes_on_the_results": {"notes": ["The plasma frequency is 3.82 eV in the ab plane and 3.59 along c, with a root mean square of 3.74.", "The resistivity times λ is 16.3 × 10⁻¹⁶ Ω m² in the ab plane and 16.1 along c, with a harmonic mean of 16.2.", "The mean plasma frequency is 3.47 eV for the majority spin and 1.41 eV for the minority spin, which add in squares. In these sums the two spins have 0.18 and 0.52 states per eV and atom, with root-mean-square velocities of 6.05 and 1.45 × 10⁵ m/s. With one relaxation time, the current's spin polarisation is 72%, in favour of the majority spin."]}, "run_times": {"this_property": ["r²SCAN single point with band energies, 8 runs (12 atoms, 512 k-points, spin-polarised): from 21 s (bands at 58 k-points) to 93 s (bands at 320 k-points) on 16 vCPUs, summing to 7.3 min.", "BoltzTraP2, band interpolation and Boltzmann transport, 4 runs (12 atoms, 18 bands): from 15 s (132 irreducible k-points) to 21 s (826 irreducible k-points) on 4 vCPUs (AMD EPYC), summing to 73 s.", "Together these used 2.0 vCPU-hours."]}}